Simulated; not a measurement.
{"formula": "PtRh2Te6", "space_group": "P-31m", "property": "orbital make-up of the electronic states", "method": {"name": "r²SCAN+rVV10, with Löwdin's projections of the states", "program": "our DFT code", "known_error": "In our tests on 61 crystals, our DFT code and VASP agreed within 0.05 eV on a centre and 1 point on a share nine times in ten, but another choice of orbitals often changes a share by 10 to 60% of itself, and typically moves a centre by 0.1 eV, or by 0.3 for an early metal's d and 0.7 for a metal's p."}, "notes": ["Our DFT code projects the states on free atoms' orbitals, made orthogonal by Löwdin's method, and our own script averages over energy, so counts and shares are approximate.", "A shell's centre is the mean energy of the middle 80% of its filled states, over all its element's atoms, and its marks are the means around their 10% and 90% points. Its count includes its share of the bonds, so a formally empty shell has one too.", "Energies are from the Fermi level, and states are counted down to −12 eV, or −17 for Te 5s and Te 5p. A shell may have gaps between its marks, so its centre is a mean and needn't be a level. Weight in a distant band can pull a mark far out, and the centre too.", "Densities of states are of both spins, and are converged to about 5%, except beside narrow peaks and in dips. Those at the Fermi level are averaged over about 0.1 eV, so beside a steep edge they take in its tail.", "The rest of the states lies in shells that aren't named, such as most elements' outer s, or in no orbital, as between the atoms. Most metals' empty p shells aren't projected on, so their neighbours' counts and shares take in part of that weight.", "These states are calculated without spin–orbit coupling, which would split Pt 5d and Te 5p."], "structure": {"cell": {"a": 6.893, "c": 5.322}, "sites": [["Pt", "1a", 0, 0, 0], ["Rh", "2c", "1/3", "2/3", 0], ["Te", "6k", 0.3383, 0, 0.2529]], "relaxed_in": "r²SCAN+rVV10", "starting_structure": "a calculated one from the Alexandria database"}, "values": {"filled_shells": {"Pt 5d": {"electrons_per_atom": 8.9, "centre_eV": -3.88, "lower_mark_eV": -5.6, "upper_mark_eV": -2.0}, "Rh 4d": {"electrons_per_atom": 8.4, "centre_eV": -2.62, "lower_mark_eV": -4.8, "upper_mark_eV": -1.0}, "Te 5s": {"electrons_per_atom": 1.8, "centre_eV": -11.54, "lower_mark_eV": -12.7, "upper_mark_eV": -7.0}, "Te 5p": {"electrons_per_atom": 4.1, "centre_eV": -3.31, "lower_mark_eV": -5.8, "upper_mark_eV": -0.7}}, "states_at_the_fermi_level_per_eV_per_atom": 0.37, "mean_states_per_eV_per_atom_in_ranges_from_the_fermi_level": {"−1.5 to 0 eV": 0.74, "−0.3 to 0 eV": 0.48, "0 to 0.3 eV": 0.29, "0 to 1.5 eV": 0.33}, "shares_at_the_fermi_level_percent": {"Te 5p": 75, "Rh 4d": 15, "Pt 5d": 3, "Te 5s": 2, "the rest": 4}, "states_at_the_fermi_level_per_eV_per_atom_of_its_element": {"Pt 5d": 0.11, "Rh 4d": 0.25, "Te 5s": 0.012, "Te 5p": 0.42}}, "ground_state": {"method": "r²SCAN+rVV10", "program": "our DFT code", "energy_above_hull_meV_per_atom": 12, "magnetic_order": "none"}, "notes_on_the_results": {"notes": ["Within 1.5 eV of the Fermi level the density of states, per eV and atom and averaged over about 0.1 eV, is highest (1.15) at the lower end of that range. Within 1.5 eV of the Fermi level it is lowest (0.17) at +0.45 eV."]}, "run_times": {"this_property": ["Our DFT code, r²SCAN+rVV10 single point with density of states (9 atoms, 252 k-points, 1,573-point k-mesh for the density of states): 23 s on 16 vCPUs (AMD EPYC)."]}}